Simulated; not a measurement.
{"formula": "MgCr2O4", "space_group": "Cmcm", "property": "magnetocrystalline anisotropy and orbital moments", "method": {"name": "r²SCAN with spin–orbit coupling, in the projected form, by second variation, without the spins' canting", "program": "dft", "known_error": "On insulators with first-row d³ or high-spin d⁵ ions in our tests, it missed the measured anisotropy by up to 0.35 meV per magnetic atom. On eight of those in the DFT code, second variation missed by up to 0.13 meV, which was half of that crystal's measured value, and gave the wrong sign for one with a tiny anisotropy. r²SCAN has no unique form for spins that can tilt. On 60 random magnets with small cells, in the DFT code but with older PAW data and coarser k-meshes, the spin–orbit part in its multicollinear form, which we trust less, differed from the projected form's by a median of 21%, and had the other sign for 6."}, "notes": ["In the calculated order, spins are opposed in all of the Cr–Cr pairs at 2.84 Å and in none at 2.89 Å. The real crystal's pattern can be another.", "The anisotropy is for 0 K, and includes the dipolar energy. We haven't tested the orbital moments against measurements.", "An element's sites are numbered as they come in the structure.", "The remaining notes are on the crystal's structure and ground state.", "A real form can lie above another if it is made at high pressure or temperature. DFT can also misrank two forms, as r²SCAN puts rutile above anatase, and hcp Co above bcc.", "In our tests on oxides, the gap in r²SCAN with a U missed measured ones by 0.5 eV on average, and was about as often too wide as too narrow.", "r²SCAN+U can choose the wrong magnetic order, or give one to a crystal that really has none."], "caution": "The crystal's structure or ground state is in some doubt; see the notes after the results.", "structure": {"cell": {"a": 2.839, "b": 9.535, "c": 9.691}, "sites": [["Mg", "4c", 0, 0.1121, 0.25], ["Cr", "8f", 0, 0.367, 0.0719], ["O", "4a", 0, 0, 0], ["O", "4c", 0, 0.4617, 0.25], ["O", "8f", 0, 0.2718, 0.6142]], "relaxed_in": "r²SCAN+U (U = 1 eV on Cr)", "starting_structure": "a calculated one from the Materials Project"}, "values": {"anisotropy_constant_MJ_per_m3": 0.12, "anisotropy_energy_meV_per_magnetic_atom": 0.025, "easy_axis": "c", "hard_axis": "[1 −0.05 0]", "direction_is_clear_of_the_known_error": false, "orbital_moments_μB": {"spins along c": {"Cr": -0.023}, "spins along [0.57 1 0]": {"Cr": -0.022}}}, "ground_state": {"method": "r²SCAN+U", "program": "dft", "energy_above_hull_meV_per_atom": 97, "magnetic_order": "antiferromagnetic"}, "notes_on_the_results": {"notes": ["Spin–orbit coupling is added to the collinear state by second variation. In r²SCAN the spin moments within atomic spheres are Cr ±2.35, O2 ±0.04 μB. This calculation leaves out the U, so its moments and gap differ from the ground state's. Without spin–orbit coupling, and on a rough k-mesh, the gap is about 2.6 eV.", "The easiest direction comes out as c. Spins along [0.57 1 0] cost 0.0247 meV per magnetic atom more, and along [1 −0.05 0], the hardest, 0.1045. The barrier between the first two is K = 0.121 MJ/m³. K is less than semilocal functionals usually miss by in an insulator, so which direction is easier isn't settled. The order has less symmetry than the crystal, and this is for the domain whose spins are reversed by the shortest step along [1 −1 0] and kept by that along [110].", "In meV per magnetic atom, the energy along [0.57 1 0] less that along c is made of +0.0267 from spin–orbit coupling in second variation and −0.0020 from the dipolar fields between the atoms (without a sample's shape). Half the change in each element's spin–orbit energy is Mg +0.0000, Cr +0.0266, O +0.0003. That splits what two elements cause together equally between them, and would add up to the first part if second order were exact.", "Orbital moments are means over a site's atoms, projected on orthogonalised (Löwdin) atomic orbitals, in second variation, and positive where parallel to the atom's spin.", "The dipolar part is summed over the spin density of the run without spin–orbit coupling. It leaves out each atom's field on itself, taking an atom to be all the points that lie nearest to it. With touching spheres as the atoms, it would be −0.0001 meV per magnetic atom, in place of −0.0020.", "In its projected form, r²SCAN sees the spin density only along the direction that is being tested, so a tilt of the spins away from that direction has no exchange field. Symmetry lets the spins cant when they lie along some of these directions. The projected form leaves out the energy of that canting, which can exceed the whole anisotropy, and reverse its sign. Second variation in the multicollinear form, which includes canting but can also give an ion a false anisotropy, above all one of spin ½, would make the whole energy along [0.57 1 0] less that along c +0.0240 meV per magnetic atom, in place of +0.0247.", "The finest k-mesh has 320 points, with a smearing of 0.05 eV. The directions are compared by their free energies at that smearing. The PAW data and the cutoff, of 594 eV, are the defaults of the DFT code.", "The remaining notes are on the crystal's structure and ground state.", "The crystal lies 97 meV per atom above another structure of this formula, a measured one (COD 1543900) in space group Fd-3m.", "In rougher runs, whose k-points may differ, another magnetic order has nearly the lowest one's energy, and a gap in r²SCAN+U that is about 0.4 eV narrower."]}, "run_times": {"this_property": ["r²SCAN single point (28 atoms, 40 k-points, spin-polarised): 35 s on 4 vCPUs (Intel Xeon).", "NumPy and SciPy, dipolar sum over the spin density: 18 s on 4 vCPUs (Intel Xeon).", "r²SCAN single point with force-theorem magnetic anisotropy, continued from the converged state, 3 runs (28 atoms, 40 k-points, spin-polarised): from 98 s to 8.6 min (320-point k-mesh for the non-self-consistent bands) on 4 vCPUs (Intel Xeon), summing to 18 min.", "Together these used 74 vCPU-minutes."]}}